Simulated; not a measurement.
{"series": "Binding of C₂H₃N₃, to give Ru(II) with n × 1,2,4-triazole, at a net charge of +2", "what_changes": "the number of ligands, n", "about": "These values are gathered from the members' own records, and the series may have further members that aren't given here. A pair of members is compared in the methods that have both. The methods disagree on it if two put it in opposite orders, each by more than any stated margin, and it's otherwise too close to tell if one is within that margin. Signs are counted likewise. A percentage is null where the mean size is within the margin. Agreement between methods doesn't show that they're right.", "quantities": [{"quantity": "log₁₀ K of binding, with 12 outer waters", "methods_and_checks": ["Single points in def2-TZVPD and SMD water, with any CCSD(T) in a local approximation (DLPNO) and near its basis limit, on B3LYP-D4's structures and vibrations of the lowest forms that a learned potential proposed, at 25 °C. Any CCSD(T) has ωB97M-V's outer waters. All methods share their arrangements, which scatter by about 6 kJ/mol a solute, so small differences between members may be chance. Against 553 binding constants that were measured, or follow from measured constants, ωB97M-V's values with 12 outer waters were 2.5 powers of ten off on average (50% of their mean size), with a mean error of +1.8. The other methods' average misses were: PBE0-D3(BJ) 3.3, r²SCAN-D4 2.9, CCSD(T) 2.5 (on 131). Between like-charged cases that differ only in the ion or the ligand, the 2741 changes were off by 67% of their measured mean size, and 92% of the 1754 of a power of ten or more had the right sign. Within one oxidation state, the 2708 changes were off by 67% of their measured mean size, and 92% of the 1736 of a power of ten or more had the right sign. The check of ωB97M-V, whose marks were 2 powers of ten, 50% and 85%, was missed."], "members": [{"member": "n = 1", "note": "[Ru(H₂O)₆]²⁺ + C₂H₃N₃ ⇌ [Ru(C₂H₃N₃)(H₂O)₅]²⁺ + H₂O. Its record lists a doubt.", "ωB97M-V": 7.6, "PBE0-D3(BJ)": 9.1, "r²SCAN-D4": 10.7, "CCSD(T)": 8.6}, {"member": "n = 2", "note": "[Ru(C₂H₃N₃)(H₂O)₅]²⁺ + C₂H₃N₃ ⇌ [Ru(C₂H₃N₃)₂(H₂O)₄]²⁺ + H₂O.", "ωB97M-V": 8.4, "PBE0-D3(BJ)": 9.4, "r²SCAN-D4": 10.7}], "agreement": {"margin": 0.5, "all methods": {"on_each_member's_sign": {"agree": 2, "disagree": 0}, "on_each_pair's_order": {"agree": 0, "disagree": 0, "too_close_to_tell": 1}}, "PBE0-D3(BJ) against ωB97M-V": {"on_each_member's_sign": {"agree": 2, "disagree": 0}, "on_each_pair's_order": {"agree": 0, "disagree": 0, "too_close_to_tell": 1}, "mean_difference": 1.25, "mean_absolute_difference_as_percent_of_the_mean_size": 15.6, "mean_absolute_difference_in_changes_between_members_as_percent_of_their_mean_size": 62.5}, "r²SCAN-D4 against ωB97M-V": {"on_each_member's_sign": {"agree": 2, "disagree": 0}, "on_each_pair's_order": {"agree": 0, "disagree": 0, "too_close_to_tell": 1}, "mean_difference": 2.7, "mean_absolute_difference_as_percent_of_the_mean_size": 33.7, "mean_absolute_difference_in_changes_between_members_as_percent_of_their_mean_size": 100.0}}}, {"quantity": "log₁₀ K of binding, with no outer waters", "methods_and_checks": ["Single points in def2-TZVPD and SMD water, with any CCSD(T) in a local approximation (DLPNO) and near its basis limit, on B3LYP-D4's structures and vibrations of the lowest forms that a learned potential proposed, at 25 °C. Each species' form was chosen by ωB97M-V, allowing for outer waters, and so needn't be its lowest without them, or in another method. Against 553 binding constants that were measured, or follow from measured constants, ωB97M-V's values with no outer waters were 9.3 powers of ten off on average (185% of their mean size), with a mean error of +9.3. The other methods' average misses were: PBE0-D3(BJ) 10.0, r²SCAN-D4 10.1, LC-ωPBE-D3(BJ) 10.4, CCSD(T) 9.1 (on 188). Between like-charged cases that differ only in the ion or the ligand, the 2741 changes were off by 121% of their measured mean size, and 93% of the 1754 of a power of ten or more had the right sign. Within one oxidation state, the 2708 changes were off by 120% of their measured mean size, and 93% of the 1736 of a power of ten or more had the right sign. The check of ωB97M-V, whose marks were 2 powers of ten, 50% and 85%, was missed."], "members": [{"member": "n = 1", "note": "[Ru(H₂O)₆]²⁺ + C₂H₃N₃ ⇌ [Ru(C₂H₃N₃)(H₂O)₅]²⁺ + H₂O. Its record lists a doubt.", "ωB97M-V": 7.1, "PBE0-D3(BJ)": 9.7, "r²SCAN-D4": 10.6, "LC-ωPBE-D3(BJ)": 8.7, "CCSD(T)": 8.1}, {"member": "n = 2", "note": "[Ru(C₂H₃N₃)(H₂O)₅]²⁺ + C₂H₃N₃ ⇌ [Ru(C₂H₃N₃)₂(H₂O)₄]²⁺ + H₂O.", "ωB97M-V": 7.0, "PBE0-D3(BJ)": 7.9, "r²SCAN-D4": 9.1, "LC-ωPBE-D3(BJ)": 7.5}], "agreement": {"margin": 0.5, "all methods": {"on_each_member's_sign": {"agree": 2, "disagree": 0}, "on_each_pair's_order": {"agree": 0, "disagree": 0, "too_close_to_tell": 1}}, "PBE0-D3(BJ) against ωB97M-V": {"on_each_member's_sign": {"agree": 2, "disagree": 0}, "on_each_pair's_order": {"agree": 0, "disagree": 0, "too_close_to_tell": 1}, "mean_difference": 1.75, "mean_absolute_difference_as_percent_of_the_mean_size": 24.8, "mean_absolute_difference_in_changes_between_members_as_percent_of_their_mean_size": null}, "r²SCAN-D4 against ωB97M-V": {"on_each_member's_sign": {"agree": 2, "disagree": 0}, "on_each_pair's_order": {"agree": 0, "disagree": 0, "too_close_to_tell": 1}, "mean_difference": 2.8, "mean_absolute_difference_as_percent_of_the_mean_size": 39.7, "mean_absolute_difference_in_changes_between_members_as_percent_of_their_mean_size": null}, "LC-ωPBE-D3(BJ) against ωB97M-V": {"on_each_member's_sign": {"agree": 2, "disagree": 0}, "on_each_pair's_order": {"agree": 0, "disagree": 0, "too_close_to_tell": 1}, "mean_difference": 1.05, "mean_absolute_difference_as_percent_of_the_mean_size": 14.9, "mean_absolute_difference_in_changes_between_members_as_percent_of_their_mean_size": null}}}, {"quantity": "the product's shortest bond from the centre to that ligand, in Å", "methods_and_checks": ["B3LYP-D4 in C-PCM water, with no outer waters. Each species' form was chosen by ωB97M-V, allowing for outer waters, and so needn't be its lowest without them, or in another method."], "members": [{"member": "n = 1", "note": "In [Ru(C₂H₃N₃)(H₂O)₅]²⁺.", "B3LYP-D4": 2.018}, {"member": "n = 2", "note": "In [Ru(C₂H₃N₃)₂(H₂O)₄]²⁺.", "B3LYP-D4": 2.018}]}]}